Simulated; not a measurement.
{"formula": "VMoGaC", "space_group": "P-3m1", "property": "relaxed structure and formation energy", "method": {"name": "r²SCAN", "program": "dft", "known_error": "On alloys and other crystals with few anions or none in our tests, it missed measured formation enthalpies by 0.05 eV per atom and volumes by 1.5% on average. Its competing phases and elements may have used any of our builds. Put on one zero, their energies agreed within 0.13 meV per atom in nine of ten, but about one magnetic run in fifty ended in another state."}, "notes": ["A learned potential took the relaxation's first steps, and DFT finished it. No distortion of lower symmetry was looked for, except any that an order of spins or orbitals brings, so the crystal may be unstable against one.", "The hull is built from a list of measured and predicted phases of these elements, in the same method. Most of those were relaxed by a learned potential and then loosely by DFT, which in a few left the potential's cell as it was.", "In our tests the cohesive energies of 22 transition metals missed by 0.4 eV per atom on average, and a compound carries its elements' errors in proportion.", "The states at the Fermi level are averaged over about 0.1 eV.", "A label such as C1 counts that element's sites, in the structure's order.", "The formation energy is relative to bcc V, bcc Mo, α-Ga and graphite.", "Our list of phases has no other structure of this formula, so none was compared."], "values": {"formation_energy_eV_per_atom": -0.348, "energy_above_hull_meV_per_atom": 53, "cohesive_energy_eV_per_atom": 5.54, "band_gap_eV": 0.0, "states_at_fermi_level_per_eV_per_atom": 0.42, "unenhanced_sommerfeld_coefficient_mJ_per_K2_per_mol_of_atoms": 0.98, "density_g_per_cm3": 7.61, "volume_Å3_per_atom": 12.47, "magnetic_order": "none", "dimensions_of_bonding": 3, "is_polar": false, "nearest_neighbours_Å": {"V–C": 2.03, "Mo–C": 2.11, "V–Ga": 2.69}, "neighbours": {"V": "3 C at 2.03 Å, 3 Ga at 2.69 Å and 9 V (3 at 2.75 and 6 at 2.97 Å)", "Mo": "3 C at 2.11 Å, 3 Ga at 2.74 Å and 9 Mo (6 at 2.97 and 3 at 2.99 Å)", "Ga": "3 V at 2.69 Å, 3 Mo at 2.74 Å and 6 Ga at 2.97 Å [anticuboctahedron]", "C1": "6 V at 2.03 Å [CV₆ octahedron, angles 86 to 94°]", "C2": "6 Mo at 2.11 Å [CMo₆ octahedron]"}, "lowest_mixture_of_other_formulas": [{"formula": "V6C5", "space_group": "P3_112", "share_of_atoms": 0.458, "formation_energy_eV_per_atom": -0.662, "structure_is_from": "the Materials Project"}, {"formula": "MoGa2", "space_group": "Cmcm", "share_of_atoms": 0.325, "formation_energy_eV_per_atom": -0.184, "structure_is_from": "Alexandria"}, {"formula": "Mo3Ga", "space_group": "Pm-3n", "share_of_atoms": 0.133, "formation_energy_eV_per_atom": -0.187, "structure_is_from": "the Materials Project"}, {"formula": "MoC", "space_group": "P-6m2", "share_of_atoms": 0.083, "formation_energy_eV_per_atom": -0.159, "structure_is_from": "the Materials Project"}], "energy_above_that_mixture_meV_per_atom": 53}, "structure": {"cell": {"a": 2.975, "c": 13.021}, "sites": [["V", "2d", "1/3", "2/3", 0.0826], ["Mo", "2d", "1/3", "2/3", 0.4058], ["Ga", "2d", "1/3", "2/3", 0.7583], ["C", "1a", 0, 0, 0], ["C", "1b", 0, 0, 0.5]], "relaxed_in": "r²SCAN", "before_relaxation": {"source": "a calculated one from the Open Quantum Materials Database", "space_group": "P-3m1", "cell": {"a": 2.994, "c": 13.071}, "sites": [["V", "2d", "1/3", "2/3", 0.0821], ["Mo", "2d", "1/3", "2/3", 0.4063], ["Ga", "2d", "1/3", "2/3", 0.7586], ["C", "1a", 0, 0, 0], ["C", "1b", 0, 0, 0.5]]}}, "notes_on_the_results": {"notes": ["Through its 3 C, V shares edges with 3 V, and corners with 9 V (V–C–V 94 to 180°). Through its 3 C, Mo shares edges with 3 Mo, and corners with 9 Mo (Mo–C–Mo 90 to 180°). That count leaves out Ga.", "No lower state came from starting with parallel or opposed spins."]}, "run_times": {"relaxation_and_ground_state": ["The learned potential PET-OMat, first guess at the structure, which DFT may not use (8 atoms): 10 s on 4 vCPUs (AMD EPYC).", "r²SCAN single point, 9 runs (8 atoms): from 8 s (128 k-points, spin-polarised) to 17 s (432 k-points, spin-polarised, light settings) on 4 vCPUs (Intel Xeon), summing to 1.7 min.", "r²SCAN single point, 3 runs (16 atoms, spin-polarised, light settings): from 16 s (225 k-points) to 36 s (288 k-points) on 16 vCPUs (Intel Xeon), summing to 81 s.", "r²SCAN relaxation (8 atoms, 441 k-points, 6 steps): 14 s on 4 vCPUs (Intel Xeon).", "r²SCAN relaxation (8 atoms, 972 k-points, 5 steps): 10 s on 16 vCPUs (Intel Xeon).", "r²SCAN single point with band energies (8 atoms, 441 k-points, bands at 259 k-points): 10 s on 16 vCPUs (Intel Xeon).", "Together these used 35 vCPU-minutes."]}}